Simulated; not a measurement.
{"formula": "AgCuGa2Te2Se2", "space_group": "C2", "property": "point defect", "of": {"defect": "V on Cu's site"}, "method": {"name": "r²SCAN+rVV10 supercell at one k-point, searched from several starting structures in PBEsol, corrected for its size, and set against HSE06's band edges", "program": "VASP 6.6.1, with our DFT code for the band edges and the permittivity, and pydefect 0.10.1 for the correction", "known_error": "Twenty-nine levels of Ti to Cu, nearly all in tetrahedral semiconductors, were 0.2 eV from measured ones on average, but both in gaps of over 3.5 eV were 0.8 too high; formation energies were 0.5 eV off for Schottky and Frenkel pairs, nearly all in halides, and a like calculation of neutral oxygen vacancies was 0.8 eV off."}, "notes": ["Charges from +4 to −4 were calculated, in a supercell of 48 atoms whose images lie 11.1 Å apart. There, at one mean-value k-point, away from Γ, VASP relaxed 54 defect structures with PBEsol, and then, with r²SCAN+rVV10, the best at each charge that the defect held. A relaxation stops, often at its first step in the second functional, once it is predicted to gain under 4 meV more in the first or 8 meV in the second, and that gain is counted. One that runs out of steps may have up to 50 meV left. The size correction (after Kumagai and Oba) uses a static permittivity of 12.0 to 12.6 by axis.", "The remaining notes are on the crystal's structure and ground state.", "r²SCAN+rVV10 puts Cu's and Ag's filled d levels too high, so such a compound's gap is typically 0.6 to 1.1 eV too narrow, and can close.", "With spin–orbit coupling a gap in r²SCAN+rVV10 is usually too narrow, so it needn't be nearer the real one than the gap without."], "caution": "Some of these results are doubtful; see the notes after them.", "structure": {"cell": {"a": 8.38, "b": 11.56, "c": 5.911, "beta": 134.21}, "sites": [["Ag", "2a", 0, 0, 0], ["Cu", "2b", 0, 0.7792, 0.5], ["Ga", "2a", 0, 0.5096, 0], ["Ga", "2b", 0, 0.2717, 0.5], ["Te", "4c", 0.2378, 0.6477, 0.9853], ["Se", "4c", 0.2315, 0.3855, 0.466]], "relaxed_in": "r²SCAN+rVV10", "starting_structure": "a calculated one from the Materials Project"}, "values": {"host_band_gap_eV": 1.19, "stable_charges": [2, 1, 0], "further_charges_may_be_stable": true, "transition_levels": [{"charges": "+2/+1", "above_valence_band_eV": 0.04, "below_conduction_band_eV": 1.16}, {"charges": "+1/0", "above_valence_band_eV": null, "below_conduction_band_eV": null}], "formation_energy_with_fermi_level_at_valence_band_top_eV": {"+2": 0.58, "+1": 0.62, "0": null}, "formation_energy_with_fermi_level_in_mid_gap_eV": 1.22, "growth_for_these_energies": {"favours_the_defect": "most", "chemical_potentials_from_elements_at_0_K_eV": {"V": -1.37, "Cu": -0.07}, "in_equilibrium_with": ["the phases into which the crystal would decompose, in its place", "elemental Ag", "solid AgGaTe₂ from the Materials Project", "solid CuGaSe₂ from the Materials Project", "solid GaSe from the Materials Project", "solid V₃Se₄ from the Materials Project", "solid CuGaTe₂ from the Materials Project"]}, "unpaired_electrons": {"+2": 2, "+1": 3}}, "ground_state": {"method": "r²SCAN+rVV10", "program": "our DFT code", "energy_above_hull_meV_per_atom": 34, "magnetic_order": "none"}, "notes_on_the_results": {"notes": ["Aligned by the mean electrostatic potential, HSE06's valence-band top lies 0.37 eV below r²SCAN+rVV10's, and its conduction-band bottom 0.23 eV above r²SCAN+rVV10's, whose gap is 0.59 eV with the supercell's settings. These values leave out spin–orbit coupling, which narrows the ground state's gap by 0.12 eV. Unless it is said below, a deep level stays put while those edges move, so its depth changes by that edge's shift.", "The level (+1/0) isn't given: a further electron may well be held like the one before it, but this method can't show how deeply. It isn't known whether the defect can turn negative.", "At a charge of +2, with two unpaired electrons and 81% of the atoms' spin on one V, it has 2 Se at 2.48 Å and 2 Te at 2.68 Å, where Cu had 2 Se at 2.45 Å and 2 Te at 2.56 Å. At a charge of +1, with three unpaired electrons and 91% of the atoms' spin on one V, it has 2 Se at 2.52 Å and 2 Te at 2.76 Å, where Cu had 2 Se at 2.45 Å and 2 Te at 2.56 Å, and lies 0.4 Å off the site.", "These energies put the crystal 34 meV per atom above its competing phases of other formulas, so it is taken as level with them, which narrows the chemical potentials' range or fixes them.", "Where V has a partly filled d or f shell, its levels are less sure, since r²SCAN misplaces such a shell. At a charge of −1 a state with three unpaired electrons lay lowest in PBEsol, but had some of its charge in a band. So the one that was kept, with five unpaired electrons, may be an excited state, and that charge more stable than it seems. That near the valence-band top, and at so high a charge, (+2/+1) may not lie in the gap at all, given the error of the correction for the cell's size.", "These further numbers aren't settled. By r²SCAN+rVV10's own states, at +4, +3, +2, +1, 0, −1, −2, −3 and −4, (+1/0) lies 0.15 eV inside the conduction band.", "These numbers aren't settled, and are only for information. With the Fermi level at the valence-band top, the formation energy came out at 1.80 eV or less at a charge of 0 and 7.45 eV at −3. A bound isn't a run's energy, but that of the next charge with a weakly bound carrier added.", "With the Fermi level at the valence-band top, the formation energy is 2.20 eV at a charge of +4, 3.77 eV at −1, 6.35 eV at −2 and 10.07 eV at −4. By these runs those charges are never stable, and in a larger cell the defect may not keep them.", "The level (+2/+1) lies inside r²SCAN's own valence band, and would leave the gap if it moved with that edge to HSE06's. Only the nearest neighbours are listed, so longer bonds may be left out."]}, "run_times": {"this_property": ["Our DFT code, r²SCAN single point, 2 runs (8 atoms): 11 s (48 k-points) and 45 s (200 k-points) on 4 vCPUs (Intel Xeon).", "Our DFT code, r²SCAN single point with band energies, 3 runs (8 atoms): from 13 s (112 k-points, bands at 4 k-points) to 39 s (120 k-points, bands at 180 k-points) on 4 vCPUs, summing to 75 s.", "Our DFT code, HSE06 single point with band energies (8 atoms, 75 k-points, bands at 2 k-points): 1.9 min on 16 vCPUs (Intel Xeon 6975P-C).", "Our DFT code, r²SCAN DFPT Γ-point phonons, permittivity and Born charges with their ground state (8 atoms, 200 k-points, further k-points of its own for the field's response): 2.9 min on 16 vCPUs (AMD EPYC).", "pydefect, finite-size charge corrections, 61 runs: 1 to 3 s each on 4 vCPUs, summing to 1.9 min.", "Its runs, timed or not, include those on the perfect crystal, and any on an element, but not those behind its hull of competing phases."]}}